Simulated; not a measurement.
{"formula": "Sc2Ni8P", "space_group": "Amm2", "property": "Bader charges", "method": {"name": "r²SCAN, with Bader's analysis of the density", "program": "our DFT code", "known_error": "In our tests on over 100 crystals, our DFT code's and VASP's mean charges of an element differed by 0.01 e in the median, and by about 0.3 e at most, in perchlorates, where our DFT code's match a calculation with all the electrons."}, "notes": ["Sites are numbered by element in the order of the structure's list, and are given only where an element's atoms differ by 0.05 e or more.", "A Bader charge is not an oxidation state: in a salt it's usually smaller, and in an alloy it also counts how the atoms share the space.", "Our own script averages the atoms' charges, and gives any maximum of the density on a bond between two like atoms of a non-metal or metalloid to those atoms.", "Electrons between the atoms, as in an electride, count as an atom's unless the density has a maximum there."], "caution": "The crystal's structure or ground state is in some doubt; see the notes after the results.", "values": {"mean_charges_e": {"Sc": 1.67, "Ni": -0.34, "P": -0.66}, "charges_of_unlike_sites_e": {"Ni1": -0.16, "Ni2": -0.53, "Ni3": -0.4, "Ni4": -0.28, "Ni5": -0.32}, "mean_basin_volumes_Å3": {"Sc": 10.7, "Ni": 12.9, "P": 15.3}}, "structure": {"cell": {"a": 3.812, "b": 15.434, "c": 4.752}, "sites": [["Sc", "4d", 0, 0.1208, 0], ["Ni", "2a", 0, 0, 0.4984], ["Ni", "2b", 0.5, 0, 0.8198], ["Ni", "4d", 0, 0.2059, 0.5046], ["Ni", "4e", 0.5, 0.1156, 0.4984], ["Ni", "4e", 0.5, 0.2474, 0.761], ["P", "2b", 0.5, 0, 0.2532]], "relaxed_in": "r²SCAN", "starting_structure": "a calculated one, made by putting other elements into a structure from the Materials Project or the Crystallography Open Database and relaxing it with the learned potential PET-OMat"}, "ground_state": {"method": "r²SCAN", "program": "our DFT code", "energy_above_hull_meV_per_atom": 36, "magnetic_order": "ferromagnetic", "kind_of_order_is_decided_in_this_method": false}, "notes_on_the_results": {"notes": ["The remaining notes are on the crystal's structure and ground state.", "The magnetic order is undecided, since the lowest states are too close to rank with confidence. DFT often gives a metal weak moments that the real one lacks, so this one's may not be real."]}, "run_times": {"this_property": ["Our DFT code, r²SCAN single point with Bader charges (11 atoms, 640 k-points, spin-polarised): 2.0 min on 16 vCPUs (AMD EPYC)."]}}